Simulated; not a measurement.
{"material": "amorphous Ge₂₅Ga₁₉Se₄₆Te₁₀", "nominal_atomic_percent": {"Ga": 19.0, "Ge": 25.0, "Se": 46.0, "Te": 10.0}, "how_its_cells_were_made": "A learned potential (a NEP) cooled 6 melts of about 100 atoms (starting temperature 1200 K) at 0.7 K/ps, under 0.3 GPa, and another, PET-MAD, annealed them. VASP, in r²SCAN+rVV10 without spin, then relaxed each glass's atoms and volume at 0 K. The melts were cooled under a load, which was chosen to bring six trial glasses near their measured densities. So fast a quench leaves more disorder than a real glass has, and the composition may really crystallise or unmix.", "cell": "Number 2 of 6. One cell's values scatter about the glass's.", "atoms_in_the_cell": {"Ga": 20, "Ge": 26, "Se": 48, "Te": 10}, "structure": {"method": "A learned potential's quench, last relaxed in r²SCAN+rVV10 by our DFT code.", "cubic_cell_side_angstrom": 14.254, "positions_angstrom": {"Ga": [[7.08, 8.55, 9.34], [10.66, 9.3, 9.76], [6.68, 14.06, 8.89], [4.98, 5.23, 12.41], [12.07, 3.02, 13.45], [13.66, 5.35, 1.75], [0.07, 9.31, 10.18], [11.88, 10.59, 12.96], [4.71, 2.91, 0.28], [1.36, 3.87, 13.08], [13.23, 0.73, 8.26], [7.84, 10.14, 12.33], [8.1, 4.93, 5.33], [11.59, 7.35, 13.0], [10.13, 1.28, 10.03], [13.22, 3.74, 10.1], [13.66, 12.76, 5.25], [2.19, 5.98, 10.06], [9.59, 7.22, 6.82], [0.91, 3.53, 7.78]], "Ge": [[2.29, 0.68, 7.04], [3.03, 9.72, 4.64], [2.34, 8.69, 13.95], [10.93, 1.51, 2.78], [11.89, 1.81, 6.47], [5.48, 10.68, 0.77], [3.48, 9.26, 9.28], [5.41, 7.48, 5.24], [13.39, 9.56, 2.79], [4.61, 12.32, 7.16], [7.8, 6.97, 11.13], [2.06, 13.92, 0.88], [5.02, 1.97, 5.39], [11.63, 10.0, 6.05], [9.02, 10.41, 1.71], [2.43, 11.64, 12.69], [3.43, 5.72, 2.26], [5.97, 8.61, 2.19], [12.65, 11.99, 1.93], [11.59, 6.79, 4.15], [3.69, 1.48, 9.11], [5.46, 0.53, 2.17], [6.09, 4.98, 8.01], [10.19, 13.52, 13.91], [11.77, 4.08, 4.93], [10.08, 13.31, 7.74]], "Se": [[14.01, 10.35, 5.22], [10.14, 12.65, 2.08], [14.02, 13.69, 3.07], [5.75, 4.57, 5.45], [1.16, 2.31, 5.74], [4.37, 13.24, 9.39], [4.29, 10.06, 13.0], [10.33, 1.75, 0.32], [3.76, 7.03, 11.51], [14.21, 2.03, 13.6], [12.68, 12.75, 13.75], [0.49, 1.9, 9.75], [11.0, 9.12, 0.4], [1.25, 10.99, 0.38], [5.4, 5.22, 0.59], [3.02, 4.48, 8.41], [11.36, 13.65, 5.58], [8.5, 7.23, 4.71], [11.1, 3.28, 11.18], [13.09, 4.69, 7.96], [6.53, 10.59, 10.41], [3.59, 13.68, 5.46], [1.5, 5.58, 0.53], [10.03, 10.97, 11.42], [7.07, 4.71, 11.31], [5.85, 1.9, 7.81], [14.04, 6.9, 3.5], [12.62, 10.28, 8.85], [8.86, 5.06, 7.69], [1.65, 11.15, 10.49], [1.34, 7.85, 8.73], [11.75, 13.73, 9.72], [5.42, 7.61, 7.89], [3.43, 8.23, 1.92], [11.03, 9.37, 3.6], [7.46, 11.77, 14.11], [11.75, 5.37, 0.17], [0.26, 5.32, 11.45], [8.99, 9.25, 8.0], [7.64, 7.96, 13.28], [0.5, 13.25, 7.41], [3.02, 10.57, 7.14], [13.52, 8.82, 12.45], [12.0, 7.53, 6.51], [3.58, 3.16, 12.34], [9.66, 1.63, 7.63], [2.96, 7.4, 5.37], [6.39, 1.23, 0.13]], "Te": [[7.92, 0.48, 11.07], [5.85, 10.16, 4.42], [9.53, 3.81, 3.42], [3.23, 2.02, 2.27], [7.07, 0.77, 4.12], [4.08, 12.5, 2.13], [10.53, 6.81, 10.68], [3.08, 14.07, 12.6], [13.27, 3.01, 2.92], [7.21, 12.28, 7.05]]}}, "density": {"method": "The volume that VASP's r²SCAN+rVV10 gave after the learned potential's quench.", "known_error": "It was about 4% under the measured density in 32 chalcogenide glasses and films.", "g_per_cm3": 4.79}, "thermal_conductivity": {"method": "Calculated by the harmonic theory of Allen and Feldman, in r²SCAN+rVV10 without spin, by our plane-wave PAW DFT code. That relaxed the cell's atoms again at its volume, to 0.003 eV/Å, and found its force constants by perturbation theory, at 420 eV and Γ. They were interpolated to 4×4×4 wavevectors, with the long-ranged forces of the Born charges. A mode's diffusivity sums its couplings to the others by the heat flux, and we gave that sum's delta function a Gaussian's standard deviation of 0.4 meV, which is four spacings of the lower half of the modes. The modes have Bose–Einstein statistics, and the structure is frozen at every temperature. Anharmonicity, the long free paths of sound waves, any electrons' heat and a film's interfaces are left out.", "known_error": "It usually reads low, and it failed its check on changes. For about 35 chalcogenide glasses and films at room temperature, it gave a median of about 0.75 of the measured value, and 0.6 to 1.15 for eight in ten. Most bulk selenides read about 0.7, as did Ge₂Sb₂Te₅, the best-measured film, while one laboratory's films and two Te-rich glasses mostly read high. It followed the changes among bulk Ge–Ga–Se glasses, but among like tellurides it did worse than assuming none. Other temperatures are unchecked, and many such glasses soften or crystallise below 600 K.", "at_300_k_w_per_m_k": 0.183, "along_x_y_and_z_at_300_k_w_per_m_k": [0.172, 0.2, 0.178], "by_temperature_w_per_m_k": {"100 K": 0.16, "150 K": 0.173, "200 K": 0.179, "250 K": 0.182, "300 K": 0.183, "400 K": 0.185, "500 K": 0.186, "600 K": 0.186}}, "dielectric_response": {"method": "Perturbation theory in r²SCAN+rVV10 by our DFT code, on one shifted k-point, with the ions' part from the harmonic modes at Γ. One soft mode can dominate that part in a cell.", "known_error": "These weren't checked against measurements, and defect levels in a quenched cell's gap can inflate them. In 99 chalcogenide cells the electronic constant was a median 6% above that of a method in VASP, and the static one 9%. In this cell, the program warned that the k-points may be too few for this response.", "electronic_dielectric_constant": 9.11, "static_dielectric_constant": 17.3, "mean_born_charges_e": {"Ga": 2.43, "Ge": 2.23, "Se": -1.96, "Te": -1.25}}, "run_times": ["r²SCAN+rVV10 relaxation, perturbation theory with a field and Allen–Feldman sums in our DFT code (104 atoms): 3,661 s on 16 vCPUs (AMD EPYC)."]}